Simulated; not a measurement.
{"formula": "NbFe2Pd9", "space_group": "P4/mmm", "property": "magnetic moments under pressure", "method": {"name": "r²SCAN, from cells of slightly less and more volume with the shape and atoms relaxed, at 0 K", "program": "dft", "known_error": "In our tests of r²SCAN on three strongly magnetic metals, the net moment's fall with pressure was within 12% of the measured one in two of them, but three times too small in YFe₂, and in 29 crystals whose d ln m/d ln V was 1 or more, another meta-GGA found no magnetic order in half, and typically differed by a factor of two in the rest."}, "notes": ["The remaining notes are on the crystal's structure and ground state.", "r²SCAN can give a metal moments that are too large, or that the real one lacks, and can choose the wrong order."], "caution": "The crystal's structure or ground state is in some doubt; see the notes after the results.", "values": {"log_moment_slope_with_log_volume": 0.21, "hydrostatic_bulk_modulus_GPa": 191}, "structure": {"cell": {"a": 3.888, "c": 11.685}, "sites": [["Nb", "1a", 0, 0, 0], ["Fe", "2g", 0, 0, 0.3411], ["Pd", "1c", 0.5, 0.5, 0], ["Pd", "2e", 0, 0.5, 0.5], ["Pd", "2h", 0.5, 0.5, 0.333], ["Pd", "4i", 0, 0.5, 0.1665]], "relaxed_in": "r²SCAN", "starting_structure": "a calculated one from the Alexandria database"}, "ground_state": {"method": "r²SCAN", "program": "dft", "energy_above_hull_meV_per_atom": 0, "magnetic_order": "antiferromagnetic"}, "notes_on_the_results": {"notes": ["With 2% less and more volume (steps of 0.02 in ln V), and the shape and atoms relaxed, in the same magnetic order, the pressure changes by +4.03 and −3.62 GPa, which is a bulk modulus of 191 GPa. Each 1% of volume changes a by 0.32% and c by 0.35%.", "The integral of the spin density's size, which is 0.69 μB per atom, changes by −0.43% when squeezed and by +0.40% when stretched, so d ln m/d ln V is 0.21.", "The remaining notes are on the crystal's structure and ground state.", "In its magnetic order, a distortion strains the crystal by up to 0.3%, which is averaged out in the structure that is given."]}, "run_times": {"this_property": ["r²SCAN relaxation in a fixed cell, 6 runs (24 atoms, 270 k-points, spin-polarised): from 41 s (1 step) to 2.5 min (3 steps) on 16 vCPUs, summing to 11 min."]}}